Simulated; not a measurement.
{"fragment": "Ru(CO)5", "formula": "RuC5O5", "covered_by": "H*, 12 in the cell, or 7.5 a nm²", "face": "Ru(0001)", "about": "Part of a network of reactions for the thermal atomic layer deposition of Ru on itself. The slab was cut from the crystal at rev-vdW-DF2's lattice (a = 2.711, c = 4.276 Å), and is 6.4 Å thick, with its lowest 50% of atoms held. In rev-vdW-DF2's tests of this slab with Cl, CO and an adatom, a finer k-mesh than the energies' moved an energy of adsorption by up to 0.01 eV (0.5%), a wider cell (where the site was the same) by 0.01 eV (0.6%), and more held layers by 0.07 eV (3.3%), where the percentages are of those energies' mean size.", "method": "Plane-wave PAW DFT in our DFT code. rev-vdW-DF2 made the structures and vibrations, from starts that learned potentials proposed, and r²SCAN+rVV10, optB88-vdW and RPBE are single points on those structures. optB88-vdW is close kin to rev-vdW-DF2, so their agreement shows little. RPBE has no dispersion, so it binds large fragments too weakly, to the slab and to each other. A star marks what is adsorbed. Energies are electronic, with no zero-point energy unless they say so. PET-MAD ran with D3 dispersion. The slab is Ru100, with its lowest 50 atoms held, in a cell of 1.59 nm² by 25 Å, with a dipole correction. Its k-mesh is 2×2 shifted for structures and 3×3 shifted for energies, which are extrapolated from a Gaussian smearing of 0.2 eV. Each energy had a search for lower electronic states. rev-vdW-DF2's also tested for a magnet, and the other methods have spin only where it found one. In a bond or a structure the slab's atoms are marked (s) and the layer's (l), and z is from the slab's highest atom under the layer alone. Atoms count as bonded within 1.22 times the sum of their covalent radii plus 0.1 Å, and hollows of different stacking aren't told apart. Wavenumbers are with the slab held still, so by the reduced mass the stretch of a bond to one of its atoms is too low, by up to about half where that atom is much the lighter. The layer is held still too, so the stretch of a heavy atom's bond to one of its light atoms can be several times too low. The layer's copies are spectators, and whatever the equation names is added to them. Every structure has that same count, which stay whole on the slab but are arranged anew, and its energy is taken against the layer alone, as its own search arranged it, which needn't be the lowest way. What is added can squeeze the spectators into the rest of a small cell, which can cost more than on a wide face at this coverage. Only a metal atom that is added, bare or in a complex, may bond to spectators, and not if one of its ligands is their like. Any other bond to one counts as another species, and so as another step. Whether such a layer would form, or last at a process's temperature, isn't tested here.", "the_layer_alone_in_rev-vdW-DF2": {"copies_by_their_bonds": {"H to 3 Ru": 12}}, "known_errors": ["Against 9 binding energies of H, O and small molecules on Ru, Rh and Ir, derived from measurements, the mean absolute error was 0.33 eV (29% of the mean size) in rev-vdW-DF2, 0.49 (43%) in r²SCAN+rVV10, 0.33 (29%) in optB88-vdW and 0.29 (25%) in RPBE. In rev-vdW-DF2, all of them were too strong. RPBE's error is mostly that of NH₃ and two alkanes, which it binds too weakly or not at all. In rev-vdW-DF2, 7 differences between them of over 0.2 eV (0.61 on average) were 25% off, and 100% had the right sign. So rev-vdW-DF2 missed our pass mark (0.2 eV and 25%, with differences under 50% off and 85% right in sign). Trends between faces are barely tested. No measured case had a halogen, a precursor or a large ligand, or was on Mo or a compound.", "In all 26 whole reactions that were checked against tabulated enthalpies (of metal halides, carbonyls and RuO₄), all four methods put the way from the gaseous precursor to the film too far uphill, by a mean 1.6 to 1.9 eV a molecule (47% to 57% of the mean size). Their spread doesn't show this error, and how it's shared among the steps is unknown.", "That check is of clean faces. Among spectators only two values were checked, water's binding among O on Ru and CO's barrier to burning among O on Rh (with 0.44 of a layer, against the measured 0.5), and the mean absolute error was 0.18 eV (20% of the mean size) in rev-vdW-DF2, 0.33 (37%) in r²SCAN+rVV10, 0.18 (21%) in optB88-vdW and 0.27 (30%) in RPBE. These are too few for a pass.", "A lower arrangement may exist. A fragment that is no step's reactant has seldom had such a start.", "Of 161 random states and tops on covered faces, a search twice as long from another seed found one lower by over 0.1 eV for 29 (18%), by 1.12 eV at most, and only a higher one for 25. It found one for 1 of the 2 that had none.", "In 14 random cases with no spin in the narrower cells, VASP's r²SCAN+rVV10 gave the saddles' heights over their two ends within 0.008 eV of this program's on average (1.0% of their mean size), and 0.04 eV at worst."], "search": "The learned potential PET-MAD relaxed 56 starts, and then 32 changes to the lowest. The starts brought the free molecule down onto the layer or into a hole in it, or took its poses from the clean face, so a lower form may lie behind a barrier. One more had DFT's state on the clean face, held while the spectators settled. Some were set aside, as it broke up (22 starts). Another learned potential relaxed the lowest again. DFT relaxed 5 of the proposed structures.", "reaction": "Ru(CO)5(g) → Ru(CO)5*", "its_energy_eV": {"covered": {"rev-vdW-DF2": -4.34, "r²SCAN+rVV10": -5.09, "optB88-vdW": -4.12, "RPBE": -1.88, "range": "3.21 eV, 83% of their mean size (0.97 eV without RPBE)", "signs": "agree"}, "clean": {"rev-vdW-DF2": -4.55, "r²SCAN+rVV10": -5.32, "optB88-vdW": -4.32, "RPBE": -2.15}}, "rise_from_the_clean_face_eV": {"rev-vdW-DF2": 0.21, "r²SCAN+rVV10": 0.23, "optB88-vdW": 0.21, "RPBE": 0.28, "range": "0.07 eV, 30% of their mean size (0.02 eV without RPBE)", "signs": "agree"}, "entrance": "PET-MAD pressed the molecule through the layer onto the slab and lifted it off in several ways, and DFT relaxed only the highest point of the lowest one or two, with the height of its centre held and springs that keep its bonds from stretching far, which can raise it. A point whose layer then moved by over 0.8 Å is passed over, so the easiest way in may be lower. It lay 4.2 Å from the slab, and at -0.25 eV against the free molecule in rev-vdW-DF2. So no clear barrier over the gas was seen, but the potential may hide one further in.", "in_rev-vdW-DF2": {"bonded": "Ru to 3 Ru; C to 3 Ru; C to 1 Ru (×2); C to 2 Ru; O to 1 Ru", "bonded_on_the_clean_face": "Ru to 3 Ru; C to 3 Ru; C to 1 Ru (×2); C to 2 Ru; O to 1 Ru", "bonds_to_the_slab_Å": {"Ru1–Ru(s)": [2.72, 2.79, 2.88], "C2–Ru(s)": [2.01, 2.07, 2.23], "C4–Ru(s)": [1.86], "C6–Ru(s)": [2.05, 2.41], "O7–Ru(s)": [2.22], "C8–Ru(s)": [1.99]}, "own_bonds_Å": {"Ru1–O3": 2.35, "C2–O3": 1.23, "Ru1–O5": 2.33, "C4–O5": 1.19, "Ru1–C6": 1.96, "C6–O7": 1.24, "Ru1–C8": 2.02, "C8–O9": 1.21, "Ru1–C10": 1.92, "C10–O11": 1.15}, "bader_charge_e": -1.33, "bader_charges_e": {"Ru1": 0.78, "C2": 0.47, "O3": -1.07, "C4": 0.71, "O5": -1.13, "C6": 0.52, "O7": -1.08, "C8": 0.66, "O9": -1.09, "C10": 0.98, "O11": -1.08}, "work_function_eV": {"the_layer_alone": 5.31, "with_it": 5.55}, "wavenumbers_cm-1": "48 56 77 89 95 119 135 141 148 174 205 246 268 280 343 355 370 374 389 399 412 421 429 441 451 462 521 610 1451 1503 1620 1723 2017", "to_the_nearest_spectators_Å": ["O9–H(l) 2.80", "C2–H(l) 3.03", "O7–H(l) 3.60"], "structure_Å": "Ru1 0.00 0.00 2.32; C2 -1.55 -2.05 1.40; O3 -1.31 -1.93 2.60; C4 -2.28 1.38 1.80; O5 -1.95 1.13 2.92; C6 1.08 1.53 1.75; O7 2.13 2.09 2.11; C8 1.46 -1.32 1.87; O9 2.07 -2.22 2.39; C10 0.71 0.08 4.10; O11 1.21 0.16 5.14; Ru(s) -1.43 -0.55 -0.01; Ru(s) 1.34 -0.57 0.03; Ru(s) -0.05 1.78 0.06; Ru(s) -2.77 -2.90 0.04; Ru(s) -0.07 -2.94 0.00; Ru(s) -2.78 1.79 0.05; Ru(s) 2.67 1.83 -0.03; H(l) 4.02 -3.72 1.04; H(l) -4.10 -3.67 1.09; H(l) 5.34 3.32 1.06"}, "doubts": ["Some of these results are doubtful; see the notes after them."], "notes_on_the_results": {"doubts": ["Ru(CO)5* has a ligand that touches its Ru only by another atom than the usual C, which is 2.73 Å away.", "Ru(CO)5* has a ligand that touches its Ru only by another atom than the usual C, which is 2.71 Å away.", "On PET-MAD 22 of 56 starts of Ru(CO)5* broke up, so it may split where it reaches the slab, as most of those starts put it in a ready hole in the layer. Its state is only the lowest that stayed whole.", "Ru(CO)5* on the clean face has a ligand that touches its Ru only by another atom than the usual C, which is 2.73 Å away.", "Ru(CO)5* on the clean face has a ligand that touches its Ru only by another atom than the usual C, which is 2.76 Å away.", "In rev-vdW-DF2 2 of 4 starts of Ru(CO)5* on the clean face didn't stay as they were. The lowest of those became Ru(CO)3* + 2 CO*, 0.07 eV above the given state, which may be short-lived.", "On PET-MAD 85 of 112 starts of Ru(CO)5* on the clean face broke up, so it may split as it lands. Its state is only the lowest that stayed whole."]}, "run_times": ["a search for a fragment's layers with the learned potential PET-MAD (138 atoms): 2,236 s on 16 vCPUs (AMD EPYC).", "anneals by molecular dynamics, and relaxations with a learned potential, and not DFT (112 atoms): 96 s on one shared H100.", "relaxations with a learned potential, and not DFT, 2 runs (112 to 123 atoms): 1 to 2 s each on one shared H100.", "rev-vdW-DF2 relaxation of a slab in our DFT code, 9 runs (112 to 123 atoms): 59 to 676 s each on 16 vCPUs (AMD EPYC, Intel Xeon).", "rev-vdW-DF2 single point on a slab in our DFT code, with a search for lower electronic states, 7 runs (112 to 123 atoms): 41 to 1,902 s each on 16 vCPUs (AMD EPYC, Intel Xeon).", "a search for a fragment's poses with the learned potential PET-MAD (111 atoms): 2,005 s on 16 vCPUs (AMD EPYC).", "a search for a fragment's poses among spectators with the learned potential PET-MAD (123 atoms): 975 s on 16 vCPUs (AMD EPYC).", "a search for spectators' places around a held fragment with the learned potential PET-MAD (123 atoms): 224 s on 16 vCPUs (Intel Xeon).", "r²SCAN+rVV10 single point on a slab in our DFT code, with a search for lower electronic states, 4 runs (112 to 123 atoms): 263 to 558 s each on 16 vCPUs (AMD EPYC, Intel Xeon).", "optB88-vdW single point on a slab in our DFT code, with a search for lower electronic states, 4 runs (112 to 123 atoms): 93 to 310 s each on 16 vCPUs (AMD EPYC, Intel Xeon).", "RPBE single point on a slab in our DFT code, with a search for lower electronic states, 4 runs (112 to 123 atoms): 62 to 354 s each on 16 vCPUs (AMD EPYC, Intel Xeon).", "rev-vdW-DF2 force constants of an adsorbate by finite differences in our DFT code, 2 runs (123 atoms): 1,264 to 2,423 s each on 16 vCPUs (Intel Xeon).", "rev-vdW-DF2 relaxation with a molecule's height held in our DFT code, with the learned potential PET-MAD choosing the steps, 2 runs (123 atoms): 267 to 729 s each on 16 vCPUs (AMD EPYC)."]}